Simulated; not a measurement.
{"formula": "Pr3Mn4Sn4", "space_group": "Immm", "property": "surface energy and work function", "of": {"face": "(0 0 1)", "terminations": ["Pr, with 2 Mn at 0.72 Å beneath it as cut", "PrSn2, with Pr at 1.91 Å beneath it as cut"]}, "method": {"name": "r²SCAN on a slab", "program": "our DFT code", "known_error": "In our r²SCAN tests on four faces of Fe and Ni, work functions were 0.25 to 1.0 eV too low, and Fe's mean surface energy matched measurement; other magnets' are untested."}, "notes": ["The slab was started in the crystal's magnetic order, and no other was tried at the face.", "The surface stress is rough: in our test on one face of a metal, it went from 0.8 to 1.9 N/m with the mesh and the thickness.", "The moments are sizes, for each element's outermost atoms, however deep those lie. Each is within a sphere whose radius is about 0.4 of its atom's shortest bond, so a change in that bond at the face changes the value by that alone.", "The cut breaks 14.3 Pr–Sn (3.30 to 3.35 Å), 5.7 Mn–Sn (2.78 Å) and 2.9 Pr–Pr (3.82 Å) bonds per nm², for the two new faces together.", "The slab's two sides differ, so its energy and stress are their means, and any pair of numbers is in the order of the terminations.", "The slab is bare and stoichiometric. A learned potential (PET-OMat) chose its cut and starting positions, from which r²SCAN relaxed it, with its middle held. A reconstruction may have been missed, and no other thickness was tried.", "The values leave out spin–orbit coupling.", "The remaining notes are on the crystal's structure and ground state.", "Pr is calculated as trivalent, with its 4f electrons held in the core, so their moment and levels are left out. Its PAW file is pslibrary's, regenerated with an added f projector that was set by agreement with VASP.", "The ground state's values with spin–orbit coupling are our DFT code's without it, plus the changes that VASP finds in r²SCAN, since our DFT code can't add it with our PAW files that hold 4f electrons in the core.", "r²SCAN can give a metal moments that are too large, or that the real one lacks, and can choose the wrong order.", "r²SCAN's large moments on Mn made several metals' volumes over 5% too large in our tests."], "structure": {"cell": {"a": 4.642, "b": 7.534, "c": 15.182}, "sites": [["Pr", "2a", 0, 0, 0], ["Pr", "4j", 0.5, 0, 0.3742], ["Mn", "8l", 0, 0.3137, 0.3266], ["Sn", "4h", 0, 0.196, 0.5], ["Sn", "4i", 0, 0, 0.2177]], "relaxed_in": "r²SCAN", "starting_structure": "a calculated one from the Materials Project", "slab": {"atoms": 22, "thickness_A": 15.2, "surface_cell": {"a": 4.64, "b": 7.53, "gamma": 90.0}}}, "values": {"mean_surface_energy_J_per_m2": 1.17, "work_function_eV": [3.08, 4.17], "mean_tensile_surface_stress_averaged_over_directions_N_per_m": 1.1, "outer_atoms_move_out_from_slab_middle_A": [{"Pr": -0.08}, {"Pr": -0.01, "Sn": 0.04}], "moment_within_spheres_of_topmost_atoms_μB": [{"Mn": 4.05}, {"Mn": 4.11}], "their_moment_within_spheres_in_the_crystal_μB": [{"Mn": 4.02}, {"Mn": 4.02}]}, "ground_state": {"method": "r²SCAN", "program": "our DFT code", "energy_above_hull_meV_per_atom": 0, "magnetic_order_without_4f_moments": "antiferromagnetic"}, "run_times": {"this_property": ["The learned potential PET-OMat, first guess at the structure, which DFT may not use (11 atoms): 9 s on 4 vCPUs (AMD EPYC).", "The learned potential PET-OMat, screening and relaxations of candidate slabs, 3 runs (at most 96 atoms): from 43 s (1 face) to 4.3 min (13 faces) on 16 vCPUs (AMD EPYC), summing to 6.0 min.", "Our DFT code, r²SCAN relaxation in a fixed cell, 3 runs (spin-polarised, cell with vacuum): from 77 s (22 atoms, 40 k-points, 6 steps) to 4.8 min (55 atoms, 15 k-points, 5 steps) on 16 vCPUs (AMD EPYC), summing to 7.9 min.", "Our DFT code, r²SCAN single point, 6 runs (spin-polarised): from 2.5 min (22 atoms, 96 k-points, cell with vacuum) to 7.2 min (55 atoms, 32 k-points, cell with vacuum) on 16 vCPUs, summing to 22 min.", "Together these used 9.5 vCPU-hours.", "These runs were for 3 cuts of its faces together."]}}